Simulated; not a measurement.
{"formula": "Ba2Sr5Ca4", "space_group": "C2/m", "property": "Bader charges", "method": {"name": "r²SCAN, with Bader's analysis of the density", "program": "our DFT code", "known_error": "In our tests on over 100 crystals, our DFT code's and VASP's mean charges of an element differed by 0.01 e in the median, and by about 0.3 e at most, in perchlorates, where our DFT code's match a calculation with all the electrons."}, "notes": ["Sites are numbered by element in the order of the structure's list, and are given only where an element's atoms differ by 0.05 e or more.", "A Bader charge is not an oxidation state: in a salt it's usually smaller, and in an alloy it also counts how the atoms share the space.", "Our own script averages the atoms' charges, and gives any maximum of the density on a bond between two like atoms of a non-metal or metalloid to those atoms.", "Electrons between the atoms, as in an electride, count as an atom's unless the density has a maximum there."], "caution": "The crystal's structure or ground state is in some doubt; see the notes after the results.", "structure": {"cell": {"a": 22.19, "b": 6.787, "c": 7.675, "beta": 91.61}, "sites": [["Ba", "4i", 0.0922, 0, 0.5394], ["Sr", "2a", 0, 0, 0], ["Sr", "4i", 0.2765, 0, 0.6457], ["Sr", "4i", 0.3637, 0, 0.1671], ["Ca", "4i", 0.1836, 0, 0.0885], ["Ca", "4i", 0.4582, 0, 0.7237]], "relaxed_in": "r²SCAN", "starting_structure": "a calculated one from the Alexandria database"}, "values": {"mean_charges_e": {"Ba": 0.42, "Sr": 0.65, "Ca": -1.03}, "charges_of_unlike_sites_e": {"Sr1": 0.74, "Sr2": 0.6, "Sr3": 0.67, "Ca1": -1.16, "Ca2": -0.9}, "mean_basin_volumes_Å3": {"Ba": 48.9, "Sr": 39.6, "Ca": 70.5}}, "ground_state": {"method": "r²SCAN", "program": "our DFT code", "energy_above_hull_meV_per_atom": 46, "magnetic_order": "none", "kind_of_order_is_decided_in_this_method": false}, "notes_on_the_results": {"notes": ["The remaining notes are on the crystal's structure and ground state.", "A rougher run with a net moment of 1 μB held in the primitive cell lay 11.8 meV per atom lower, so a state with moments probably lies lower."]}, "run_times": {"this_property": ["Our DFT code, r²SCAN single point with Bader charges (11 atoms, 192 k-points): 19 s on 16 vCPUs (AMD EPYC)."]}}